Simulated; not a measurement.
{"formula": "ZrNi5Si", "space_group": "P4/mmm", "property": "relaxed structure and formation energy", "method": {"name": "r²SCAN", "program": "dft", "known_error": "On alloys and other crystals with few anions or none in our tests, it missed measured formation enthalpies by 0.05 eV per atom and volumes by 1.5% on average. Its competing phases and elements may have used any of our builds. Put on one zero, their energies agreed within 0.13 meV per atom in nine of ten, but about one magnetic run in fifty ended in another state."}, "notes": ["A learned potential took the relaxation's first steps, and DFT finished it. No distortion of lower symmetry was looked for, except any that an order of spins or orbitals brings, so the crystal may be unstable against one.", "The hull is built from a list of measured and predicted phases of these elements, in the same method. Most of those were relaxed by a learned potential and then loosely by DFT, which in a few left the potential's cell as it was.", "In our tests the cohesive energies of 22 transition metals missed by 0.4 eV per atom on average, and a compound carries its elements' errors in proportion.", "The states at the Fermi level are averaged over about 0.1 eV.", "A label such as Ni1 counts that element's sites, in the structure's order.", "The formation energy is relative to ω-Zr (lower in r²SCAN than its usual form), ferromagnetic fcc Ni and diamond Si.", "Our list of phases has no other structure of this formula, so none was compared."], "structure": {"cell": {"a": 3.714, "c": 6.37}, "sites": [["Zr", "1a", 0, 0, 0], ["Ni", "1c", 0.5, 0.5, 0], ["Ni", "4i", 0, 0.5, 0.2925], ["Si", "1d", 0.5, 0.5, 0.5]], "relaxed_in": "r²SCAN", "before_relaxation": {"source": "a guess, made by putting other elements into a known structure and scaling its cell", "space_group": "P4/mmm", "cell": {"a": 3.735, "c": 6.439}, "sites": [["Zr", "1a", 0, 0, 0], ["Ni", "1c", 0.5, 0.5, 0], ["Ni", "4i", 0, 0.5, 0.2918], ["Si", "1d", 0.5, 0.5, 0.5]]}}, "values": {"formation_energy_eV_per_atom": -0.401, "energy_above_hull_meV_per_atom": 112, "cohesive_energy_eV_per_atom": 5.2, "band_gap_eV": 0.0, "states_at_fermi_level_per_eV_per_atom": 0.28, "unenhanced_sommerfeld_coefficient_mJ_per_K2_per_mol_of_atoms": 0.65, "density_g_per_cm3": 7.8, "volume_Å3_per_atom": 12.55, "magnetic_order": "none", "dimensions_of_bonding": 3, "is_polar": false, "nearest_neighbours_Å": {"Ni–Si": 2.28, "Zr–Ni": 2.63}, "neighbours": {"Zr": "12 Ni at 2.63 Å [cuboctahedron]", "Ni1": "4 Zr at 2.63 Å and 8 Ni at 2.63 Å [cuboctahedron]", "Ni2": "2 Si at 2.28 Å (109° apart), 7 Ni (6 at 2.63 and 1 at 2.64 Å) and 2 Zr at 2.63 Å", "Si": "8 Ni at 2.28 Å [cube]"}, "shortest_distances_of_other_pairs_Å": {"Zr–Zr": 3.71, "Si–Si": 3.71}, "lowest_mixture_of_other_formulas": [{"formula": "Zr2Ni14Si3", "space_group": "R-3m", "share_of_atoms": 0.657, "formation_energy_eV_per_atom": -0.475, "structure_is_by_analogy": true}, {"formula": "Zr2Ni7", "space_group": "C2/m", "share_of_atoms": 0.181, "formation_energy_eV_per_atom": -0.402, "structure_is_from": "the Materials Project"}, {"formula": "Zr6Ni16Si7", "space_group": "Fm-3m", "share_of_atoms": 0.162, "formation_energy_eV_per_atom": -0.787, "structure_is_from": "the Materials Project"}], "energy_above_that_mixture_meV_per_atom": 112}, "notes_on_the_results": {"notes": ["No lower state came from starting with parallel spins.", "Its electrons could fill whole bands, but these overlap the next by at least 1.08 eV."]}, "run_times": {"relaxation_and_ground_state": ["The learned potential PET-OMat, first guess at the structure, which DFT may not use (7 atoms): 12 s on 4 vCPUs (AMD EPYC).", "r²SCAN single point, 5 runs (7 atoms): from 7 s (100 k-points, spin-polarised) to 15 s (968 k-points) on 4 vCPUs (AMD EPYC), summing to 54 s.", "r²SCAN relaxation (7 atoms, 392 k-points, 5 steps): 14 s on 4 vCPUs (AMD EPYC).", "r²SCAN single point with band energies (7 atoms, 486 k-points, bands at 233 k-points): 19 s on 4 vCPUs (AMD EPYC).", "Together these used 6.6 vCPU-minutes."]}}